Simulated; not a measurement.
{"formula": "Mg3ZnSe4", "space_group": "P-43m", "property": "point defect", "of": {"defect": "Mg on Zn's site"}, "method": {"name": "HSE06 supercell at one k-point, with the atoms held where r²SCAN+rVV10 left them after a search in PBEsol, and corrected for its size", "program": "VASP 6.6.1, with our DFT code for the band gap and the permittivities, and pydefect 0.10.1 for the correction", "known_error": "This sort of defect wasn't checked systematically, but donors' levels deeper than 0.1 eV were 0.3 eV from measured ones on average, and anion vacancies' 0.5 eV."}, "notes": ["Charges from +2 to −2 were calculated, in a supercell of 48 atoms whose images lie 10.1 Å apart. There, at one mean-value k-point, away from Γ, VASP relaxed 16 defect structures with PBEsol, and then, with r²SCAN+rVV10, the best at each charge that the defect held. A relaxation stops, often at its first step in the second functional, once it is predicted to gain under 4 meV more in the first or 8 meV in the second, and that gain is counted. One that runs out of steps may have up to 50 meV left. The size correction (after Kumagai and Oba) uses a static permittivity of 7.3.", "VASP then ran HSE06 on one of the defect's structures and on the perfect cell, with the atoms held. Those are the states that were stable in r²SCAN or might become so, and the hybrid hasn't tested any other charge. The valence-band top is the perfect cell's highest level, moved by r²SCAN's step from its k-point to the true top, and the gap of 3.2 eV is HSE06's by our DFT code.", "An electron that might trap itself beside it wasn't sought. Only the nearest neighbours are listed, so longer bonds may be left out.", "The remaining notes are on the crystal's structure and ground state.", "The gap in r²SCAN+rVV10 is typically 20 to 30% too narrow, by our tests."], "caution": "Some of these results are doubtful; see the notes after them.", "values": {"host_band_gap_eV": 3.25, "stable_charges": [0], "transition_levels": []}, "structure": {"cell": {"a": 5.857}, "sites": [["Mg", "3c", 0, 0.5, 0.5], ["Zn", "1a", 0, 0, 0], ["Se", "4e", 0.2434, 0.2434, 0.2434]], "relaxed_in": "r²SCAN+rVV10", "starting_structure": "a calculated one from the Alexandria database"}, "ground_state": {"method": "r²SCAN+rVV10", "program": "our DFT code", "energy_above_hull_meV_per_atom": 31, "magnetic_order": "none"}, "notes_on_the_results": {"notes": ["The defect is neutral at every Fermi level, with no level found in the gap. No positive state was found to be stable in the gap. No negative state was found to be stable in the gap.", "Counting from the valence-band top, the study from r²SCAN+rVV10's energies, in the same gap, has no level in the gap.", "At a charge of 0, it has 4 Se at 2.57 Å, where Zn had 4 Se at 2.47 Å.", "HSE06 often makes so wide a gap too narrow, by a few tenths of an eV or, in the widest, by over 2 eV, so levels may lie further from one edge or both than is given, and one just inside the true gap may be missed."]}, "run_times": {"this_property": ["Our DFT code, r²SCAN single point, 2 runs (8 atoms): 7 s (54 k-points) and 27 s (256 k-points) on 4 vCPUs.", "Our DFT code, r²SCAN single point with band energies, 3 runs (8 atoms): from 4 s (54 k-points, bands at 2 k-points) to 9 s (54 k-points, bands at 19 k-points) on 4 vCPUs, summing to 21 s.", "Our DFT code, HSE06 single point (8 atoms, 54 k-points): 9 s on 16 vCPUs (AMD EPYC).", "Our DFT code, r²SCAN DFPT Γ-point phonons, permittivity and Born charges with their ground state (8 atoms, 5×5×5 k-mesh, further k-points of its own for the field's response): 71 s on 4 vCPUs (Intel Xeon 6975P-C).", "pydefect, finite-size charge corrections, 19 runs: 2 to 5 s each on 4 vCPUs (AMD EPYC), summing to 56 s.", "Its runs, timed or not, include those on the perfect crystal, and the semilocal search for the defect's structures."]}}